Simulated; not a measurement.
{"formula": "MgZn7O8", "space_group": "P3m1", "property": "elastic stiffness", "method": {"name": "r²SCAN, from the stresses under strains of about 1% with the atoms relaxed, at 0 K", "program": "dft", "known_error": "In our tests of r²SCAN on semiconductors and insulators without moments, the bulk modulus was typically 6% from the measured one (167 crystals), and the shear modulus 4%, mostly too high (57)."}, "notes": ["The constants are the independent ones, in Voigt's notation, with x along a and y in the plane of a and b.", "The first three moduli are a polycrystal's, as Hill's means of Reuss's and Voigt's bounds, and they give the sound speeds and the Debye temperature. The hydrostatic bulk modulus is a single crystal's, in the limit of zero pressure. The minimum conductivity is Cahill's estimate of what vibrations alone would carry in the same solid fully disordered, at high temperature, and isn't the crystal's.", "An elastically stable crystal can still have unstable vibrations.", "The remaining notes are on the crystal's structure and ground state.", "The gap of an oxide of Zn, Cd, In or tetravalent Sn in r²SCAN is often half the real one."], "values": {"bulk_modulus_GPa": 147, "shear_modulus_GPa": 43.0, "young_modulus_GPa": 117, "poisson_ratio": 0.37, "elastically_stable": true, "elastic_constants_GPa": {"C11": 208, "C12": 125, "C13": 110, "C33": 213, "C44": 39.8, "C14": -0.2}, "density_g_per_cm3": 5.36, "hydrostatic_bulk_modulus_GPa": 147, "bulk_modulus_bounds_GPa": [147, 147], "shear_modulus_bounds_GPa": [42.7, 43.2], "universal_anisotropy_index": 0.05, "bulk_over_shear_modulus": 3.41, "young_moduli_along_x_y_z_GPa": [121, 121, 140], "linear_compressibilities_along_x_y_z_per_TPa": [2.2, 2.2, 2.43], "longitudinal_sound_speed_km_per_s": 6.17, "transverse_sound_speed_km_per_s": 2.83, "mean_sound_speed_km_per_s": 3.19, "debye_temperature_K": 417, "minimum_lattice_thermal_conductivity_W_per_m_K": 1.3}, "structure": {"cell": {"a": 6.479, "c": 5.198}, "sites": [["Mg", "1a", 0, 0, 0], ["Zn", "1b", "1/3", "2/3", 0.4987], ["Zn", "3d", 0.5007, 0.4993, 0.9979], ["Zn", "3d", 0.8332, 0.1668, 0.5005], ["O", "1a", 0, 0, 0.3794], ["O", "1b", "1/3", "2/3", 0.8801], ["O", "3d", 0.5001, 0.4999, 0.3797], ["O", "3d", 0.8342, 0.1658, 0.881]], "relaxed_in": "r²SCAN", "starting_structure": "a calculated one from the Materials Project"}, "ground_state": {"method": "r²SCAN", "program": "dft", "energy_above_hull_meV_per_atom": 12, "magnetic_order": "none"}, "run_times": {"this_property": ["r²SCAN relaxation in a fixed cell for the elastic constants, 4 runs (16 atoms, 150 k-points): from 26 s (4 steps) to 84 s (5 steps) on 16 vCPUs, summing to 3.1 min."]}}